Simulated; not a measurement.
{"formula": "Ba4HfP4", "space_group": "P-43n", "property": "band gap under pressure", "method": {"name": "r²SCAN+rVV10, from cells of slightly less and more volume with the shape and atoms relaxed, at 0 K", "program": "dft", "known_error": "In our tests of r²SCAN on nine mostly stiff crystals without moments, the gap's dE/d ln V was on average 1.0 eV from the measured one and its dE/dP 7 meV per GPa, though a soft crystal's error per GPa can be many times that."}, "notes": ["The slopes leave out spin–orbit coupling, which can change them.", "The remaining notes are on the crystal's structure and ground state.", "The gap in r²SCAN+rVV10 is typically 20 to 30% too narrow, by our tests."], "values": {"gap_slope_with_pressure_meV_per_GPa": -33.2, "gap_slope_with_log_volume_eV": 1.49, "least_direct_gap_slope_with_log_volume_eV": 1.49, "hydrostatic_bulk_modulus_GPa": 44.8}, "structure": {"cell": {"a": 13.317}, "sites": [["Ba", "8e", 0.1511, 0.1511, 0.1511], ["Ba", "24i", 0.0895, 0.3492, 0.8621], ["Hf", "2a", 0, 0, 0], ["Hf", "6c", 0.25, 0.5, 0], ["P", "8e", 0.3921, 0.3921, 0.3921], ["P", "24i", 0.1066, 0.3529, 0.6145]], "relaxed_in": "r²SCAN+rVV10", "starting_structure": "a guess, made by putting other elements into another crystal's structure, and relaxing or resizing it with learned potentials"}, "ground_state": {"method": "r²SCAN+rVV10", "program": "dft", "energy_above_hull_meV_per_atom": 0, "band_gap_eV": 1.41, "band_gap_with_spin_orbit_eV": 1.38, "magnetic_order": "none"}, "notes_on_the_results": {"notes": ["With 2% less and more volume (steps of 0.02 in ln V), and the shape and atoms relaxed, the pressure changes by +0.93 and −0.86 GPa, which is a bulk modulus of 44.8 GPa.", "The r²SCAN+rVV10 gap changes by −31 meV when squeezed and by +28 meV when stretched, so dE/d ln V is 1.49 eV and dE/dP is −33.2 meV per GPa.", "The gap stays direct, so the least direct gap has nearly the same slope."]}, "run_times": {"this_property": ["r²SCAN+rVV10 relaxation in a fixed cell, 3 runs (72 atoms, 3×3×3 k-mesh): from 96 s to 2.4 min (both of those: 3 steps) on 16 vCPUs (Intel Xeon), summing to 6.2 min.", "r²SCAN+rVV10 single point with band energies, 6 runs (72 atoms, 4 k-points, bands at 20 k-points): 2.2 to 4.2 min each on 16 vCPUs (Intel Xeon), summing to 17 min.", "Together these used 6.3 vCPU-hours."]}}